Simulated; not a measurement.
{"formula": "Cs2CO3", "space_group": "Pnma", "property": "electric field gradients and quadrupole couplings", "method": {"name": "r²SCAN", "program": "dft", "known_error": "In our tests on 74 crystals, 83 quadrupole couplings of various elements lay typically 10% from the measured ones, and within 25% four times in five, though small ones can be far off."}, "notes": ["The gradients are for atoms at rest. Vzz is the tensor's principal value of largest size. A coupling is the size of eQVzz/h, for the isotope's tabulated quadrupole moment Q (Stone, IAEA, INDC(NDS)-0833, 2021). A site's number counts its element's sites in the structure's order.", "The remaining notes are on the crystal's structure and ground state.", "The gap in r²SCAN is typically 20 to 30% too narrow, by our tests."], "caution": "Some of these results are doubtful; see the notes after them.", "values": {"sites": {"Cs1": {"Vzz_1e21_V_per_m2": -6.12, "asymmetry": 0.19, "isotope": "133Cs", "quadrupole_coupling_size_MHz": 0.508, "highest_NQR_line_MHz": 0.108}, "Cs2": {"Vzz_1e21_V_per_m2": 14.8, "asymmetry": 0.04, "isotope": "133Cs", "quadrupole_coupling_size_MHz": 1.23, "highest_NQR_line_MHz": 0.263}, "C": {"Vzz_1e21_V_per_m2": 3.05, "asymmetry": 0.02}, "O1": {"Vzz_1e21_V_per_m2": -12.1, "asymmetry": 0.98, "isotope": "17O", "quadrupole_coupling_size_MHz": 7.49, "highest_NQR_line_MHz": 1.99}, "O2": {"Vzz_1e21_V_per_m2": -12.4, "asymmetry": 0.9, "Vzz_axis": "at 90° to its shortest bond (to C)", "isotope": "17O", "quadrupole_coupling_size_MHz": 7.65, "highest_NQR_line_MHz": 2.06}}}, "structure": {"cell": {"a": 8.045, "b": 6.225, "c": 10.48}, "sites": [["Cs", "4c", 0.0167, 0.25, 0.2172], ["Cs", "4c", 0.1707, 0.25, 0.5846], ["C", "4c", 0.269, 0.25, 0.9182], ["O", "4c", 0.3109, 0.25, 0.0377], ["O", "8d", 0.2496, 0.5698, 0.3586]], "relaxed_in": "r²SCAN", "starting_structure": "a calculated one from the Materials Cloud three-dimensional crystals database, as copied in the data set Massive Atomic Diversity"}, "ground_state": {"method": "r²SCAN", "program": "dft", "energy_above_hull_meV_per_atom": 0, "magnetic_order": "none"}, "notes_on_the_results": {"notes": ["By Löwdin's projections, O1's p orbital along the axis of Vzz holds 1.80 electrons, and the two across it 1.52 each on average; O2's p orbital along the axis of Vzz holds 1.80 electrons, and the two across it 1.52 each on average. These counts move charge from anions to cations, so they compare only between sites with like neighbours, and to about 0.03 electron. In our tests such counts followed large changes of a gradient, but not always those of about 10%.", "Where the asymmetry is near 1, Vzz's sign and axis say little."]}, "run_times": {"this_property": ["r²SCAN single point with electric field gradients (24 atoms, 72 k-points): 9 s on 16 vCPUs (AMD EPYC).", "r²SCAN single point (24 atoms, 72 k-points): 13 s on 16 vCPUs (AMD EPYC).", "Together these used 5.9 vCPU-minutes."]}}